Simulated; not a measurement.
{"series": "Responses to fields and strains: Fluorite oxides with 4 Pr on cation sites and 2 anion vacancies, in a cell of 32 formula units, stress-free", "what_changes": "the host", "about": "These values are gathered from the members' own records, and the series may have further members that aren't given here. A pair of members is compared in the methods that have both. The methods disagree on it if two put it in opposite orders, each by more than any stated margin, and it's otherwise too close to tell if one is within that margin. Signs are counted likewise. A percentage is null where the mean size is within the margin. Agreement between methods doesn't show that they're right.", "quantities": [{"quantity": "the polar phase's mean static permittivity", "methods_and_checks": ["DFT, for one domain at 0 K, from structures that the learned potential PET-MAD proposed. Each functional has its own relaxations. Against measurements, the static permittivity of stress-free cells in r²SCAN+rVV10 had errors of −31 to +145% (8 values) in HfO2 and its alloys and −11 to +27% (6 values) in ZrO2 and its alloys."], "members": [{"member": "Hf0.5Zr0.5O2", "r²SCAN+rVV10": 24.6, "r²SCAN": 25.3, "PBEsol": 26.3, "LDA": 25.0, "HSE06": 24.6}, {"member": "HfO2", "note": "In every method the polar cell lies 34 to 36% of the way from the pure phase to the tetragonal phase, so its piezoelectric constants can be far from an undistorted one's.", "r²SCAN+rVV10": 24.1, "r²SCAN": 25.1, "PBEsol": 25.7, "LDA": 24.2, "HSE06": 24.3}, {"member": "ZrO2", "note": "In every method the polar cell lies 41 to 42% of the way from the pure phase to the tetragonal phase, so its piezoelectric constants can be far from an undistorted one's.", "r²SCAN+rVV10": 29.9, "r²SCAN": 30.7, "PBEsol": 31.9, "HSE06": 29.5}], "agreement": {"margin": 0.3, "all methods": {"on_each_member's_sign": {"agree": 3, "disagree": 0}, "on_each_pair's_order": {"agree": 2, "disagree": 0, "too_close_to_tell": 1}}, "r²SCAN against r²SCAN+rVV10": {"on_each_member's_sign": {"agree": 3, "disagree": 0}, "on_each_pair's_order": {"agree": 2, "disagree": 0, "too_close_to_tell": 1}, "mean_difference": 0.833, "mean_absolute_difference_as_percent_of_the_mean_size": 3.2, "mean_absolute_difference_in_changes_between_members_as_percent_of_their_mean_size": 5.2}, "PBEsol against r²SCAN+rVV10": {"on_each_member's_sign": {"agree": 3, "disagree": 0}, "on_each_pair's_order": {"agree": 3, "disagree": 0}, "mean_difference": 1.77, "mean_absolute_difference_as_percent_of_the_mean_size": 6.7, "mean_absolute_difference_in_changes_between_members_as_percent_of_their_mean_size": 6.9}, "HSE06 against r²SCAN+rVV10": {"on_each_member's_sign": {"agree": 3, "disagree": 0}, "on_each_pair's_order": {"agree": 2, "disagree": 0, "too_close_to_tell": 1}, "mean_difference": -0.0667, "mean_absolute_difference_as_percent_of_the_mean_size": 0.8, "mean_absolute_difference_in_changes_between_members_as_percent_of_their_mean_size": 10.3}, "LDA against r²SCAN+rVV10": {"on_each_member's_sign": {"agree": 2, "disagree": 0}, "on_each_pair's_order": {"agree": 1, "disagree": 0}, "mean_difference": 0.25, "mean_absolute_difference_as_percent_of_the_mean_size": 1.0, "mean_absolute_difference_in_changes_between_members_as_percent_of_their_mean_size": 60.0}}}, {"quantity": "the polar phase's e33, in C/m²", "methods_and_checks": ["DFT, for one domain at 0 K, from structures that the learned potential PET-MAD proposed. Each functional has its own relaxations. Signs are for an axis along the polarisation, as counted from the fluorite structure. This quantity wasn't checked against measurements in HfO2 or ZrO2."], "members": [{"member": "Hf0.5Zr0.5O2", "r²SCAN": -0.94, "PBEsol": -0.96, "LDA": -1.27, "HSE06": -0.89}, {"member": "HfO2", "note": "In every method the polar cell lies 34 to 36% of the way from the pure phase to the tetragonal phase, so its piezoelectric constants can be far from an undistorted one's.", "r²SCAN": -0.56, "PBEsol": -0.36, "LDA": -0.36, "HSE06": -0.56}, {"member": "ZrO2", "note": "In every method the polar cell lies 41 to 42% of the way from the pure phase to the tetragonal phase, so its piezoelectric constants can be far from an undistorted one's.", "PBEsol": -0.01, "HSE06": -0.21}]}, {"quantity": "the polar phase's d33 with its plane clamped, in pm/V", "methods_and_checks": ["DFT, for one domain at 0 K, from structures that the learned potential PET-MAD proposed. Each functional has its own relaxations. Signs are for an axis along the polarisation, as counted from the fluorite structure. This quantity wasn't checked against measurements in HfO2 or ZrO2."], "members": [{"member": "Hf0.5Zr0.5O2", "r²SCAN": -2.48, "PBEsol": -2.55, "LDA": -3.45, "HSE06": -2.32}, {"member": "HfO2", "note": "In every method the polar cell lies 34 to 36% of the way from the pure phase to the tetragonal phase, so its piezoelectric constants can be far from an undistorted one's.", "r²SCAN": -1.45, "PBEsol": -0.95, "LDA": -0.9, "HSE06": -1.45}, {"member": "ZrO2", "note": "In every method the polar cell lies 41 to 42% of the way from the pure phase to the tetragonal phase, so its piezoelectric constants can be far from an undistorted one's.", "r²SCAN": -0.51, "PBEsol": -0.03, "HSE06": -0.56}]}, {"quantity": "the tetragonal phase's mean static permittivity", "methods_and_checks": ["DFT, for one domain at 0 K, from structures that the learned potential PET-MAD proposed. Each functional has its own relaxations. Against measurements, the static permittivity of stress-free cells in r²SCAN+rVV10 had errors of −31 to +145% (8 values) in HfO2 and its alloys and −11 to +27% (6 values) in ZrO2 and its alloys."], "members": [{"member": "Hf0.5Zr0.5O2", "note": "In r²SCAN+rVV10, r²SCAN and PBEsol the tetragonal cell has distorted with the cell's own period, and only 52 to 76% of the Hf and Zr that could have eight bonds keep them. That can halve its permittivity. The tetragonal phase's atoms moved further after its cell was relaxed, which leaves a stress of 0.6 GPa in r²SCAN.", "r²SCAN+rVV10": 36.8, "r²SCAN": 33.2, "PBEsol": 39.3, "LDA": 34.1, "HSE06": 49.2}, {"member": "HfO2", "note": "In r²SCAN+rVV10 and PBEsol the tetragonal cell has distorted with the cell's own period, and only 57% of the Hf and Zr that could have eight bonds keep them. That can halve its permittivity. The other methods are in a less distorted form. In r²SCAN+rVV10 the tetragonal cell would deform if it were wholly free, so its permittivity is only that of a held cell. The other methods weren't tested for that.", "LDA": 37.4}, {"member": "ZrO2", "r²SCAN+rVV10": 35.7, "r²SCAN": 41.2, "PBEsol": 37.6, "LDA": 32.2, "HSE06": 44.8}]}, {"quantity": "the monoclinic phase's mean static permittivity", "methods_and_checks": ["DFT, for one domain at 0 K, from structures that the learned potential PET-MAD proposed. Each functional has its own relaxations. Against measurements, the static permittivity of stress-free cells in r²SCAN+rVV10 had errors of −31 to +145% (8 values) in HfO2 and its alloys and −11 to +27% (6 values) in ZrO2 and its alloys."], "members": [{"member": "Hf0.5Zr0.5O2", "r²SCAN+rVV10": 19.1, "r²SCAN": 19.6, "PBEsol": 19.9, "LDA": 18.8, "HSE06": 18.9}, {"member": "HfO2", "r²SCAN+rVV10": 17.9, "r²SCAN": 18.4, "PBEsol": 18.8, "LDA": 17.9, "HSE06": 17.7}, {"member": "ZrO2", "r²SCAN+rVV10": 20.3, "r²SCAN": 20.9, "PBEsol": 21.2, "LDA": 19.8, "HSE06": 20.1}], "agreement": {"margin": 0.2, "all methods": {"on_each_member's_sign": {"agree": 3, "disagree": 0}, "on_each_pair's_order": {"agree": 3, "disagree": 0}}, "r²SCAN against r²SCAN+rVV10": {"on_each_member's_sign": {"agree": 3, "disagree": 0}, "on_each_pair's_order": {"agree": 3, "disagree": 0}, "mean_difference": 0.533, "mean_absolute_difference_as_percent_of_the_mean_size": 2.8, "mean_absolute_difference_in_changes_between_members_as_percent_of_their_mean_size": 4.2}, "PBEsol against r²SCAN+rVV10": {"on_each_member's_sign": {"agree": 3, "disagree": 0}, "on_each_pair's_order": {"agree": 3, "disagree": 0}, "mean_difference": 0.867, "mean_absolute_difference_as_percent_of_the_mean_size": 4.5, "mean_absolute_difference_in_changes_between_members_as_percent_of_their_mean_size": 4.2}, "LDA against r²SCAN+rVV10": {"on_each_member's_sign": {"agree": 3, "disagree": 0}, "on_each_pair's_order": {"agree": 3, "disagree": 0}, "mean_difference": -0.267, "mean_absolute_difference_as_percent_of_the_mean_size": 1.4, "mean_absolute_difference_in_changes_between_members_as_percent_of_their_mean_size": 20.8}, "HSE06 against r²SCAN+rVV10": {"on_each_member's_sign": {"agree": 3, "disagree": 0}, "on_each_pair's_order": {"agree": 3, "disagree": 0}, "mean_difference": -0.2, "mean_absolute_difference_as_percent_of_the_mean_size": 1.0, "mean_absolute_difference_in_changes_between_members_as_percent_of_their_mean_size": 0.0}}}]}